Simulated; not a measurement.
{"series": "On surfaces of GaF₃, Hacac hands one acac to a metal atom, and leaves with one of the surface's halogen atoms", "what_changes": "the face or the site", "about": "These values are gathered from the members' own records, and the series may have further members that aren't given here. A pair of members is compared in the methods that have both. The methods disagree on it if two put it in opposite orders, each by more than any stated margin, and it's otherwise too close to tell if one is within that margin. Signs are counted likewise. A percentage is null where the mean size is within the margin. Agreement between methods doesn't show that they're right.", "quantities": [{"quantity": "the adsorption energy, in eV", "methods_and_checks": ["A model of a step in thermal atomic layer etching. Materials and reagents are varied systematically, so this pair needn't be a known or workable etch. A star marks what is bound to the surface. Each gas is the one written molecule, though some would condense or form dimers, as those of Al and Ga do strongly. Plane-wave PAW DFT on slabs in the DFT code, with no zero-point terms. A learned potential proposed the structures, r²SCAN+rVV10 converged them, and any other method is a single point on those. This sort missed our check against the temperatures at which chlorosilanes begin to exchange Cl for F on fluoride powders, which tests only an order. Over 14 cases, the path's highest point over the free reagent in r²SCAN+rVV10 put 16 of 22 like pairs (73%) in the measured order, where the mark was 75% and chance gives 50%. No other reagent or sort of surface was tested. Si(CH₃)₄, which doesn't react, lay above SiCl₄ on 5 of the 5 fluorides that have both values, where the mark was 5 of 6. No single step's measured barrier was found. RPBE has no dispersion term, so can put a state that dispersion binds, as it does a large adsorbed molecule, far too high. The methods' agreement is therefore also counted without it. A search with twice the effort and another seed led DFT to a highest saddle or a product over 0.1 eV lower in 8 of 28 repeated cases (by up to 1.19 eV), and to another sort of outcome in 3. On bare oxides alone, it found a lower one in 4 of 7. "], "members": [{"member": "GaF₃(01-12) at its fivefold site", "note": "F* + Hacac → acac* + HF. acac is acetylacetonate.", "r²SCAN+rVV10": -2.27, "HSE06-D3(BJ)": -2.02, "rev-vdW-DF2": -1.9, "RPBE": -0.79, "ωB97M-V": -2.22}, {"member": "GaF₃(01-12) at its sixfold site", "note": "F* + Hacac → acac* + HF. acac is acetylacetonate.", "r²SCAN+rVV10": -2.27, "HSE06-D3(BJ)": -2.02, "rev-vdW-DF2": -1.9, "RPBE": -0.81, "ωB97M-V": -2.22}, {"member": "GaF₃(01-12) with one added GaF₃ unit", "note": "F* + Hacac → acac* + HF. acac is acetylacetonate. Its own record lists a doubt.", "r²SCAN+rVV10": -2.25, "HSE06-D3(BJ)": -1.98, "rev-vdW-DF2": -1.88, "RPBE": -0.72, "ωB97M-V": -2.2}, {"member": "amorphous GaF₃", "note": "F* + Hacac → acac* + HF. acac is acetylacetonate. Its own record lists a doubt.", "r²SCAN+rVV10": -1.58, "HSE06-D3(BJ)": -1.44, "rev-vdW-DF2": -1.38, "RPBE": -0.31, "ωB97M-V": -1.56}], "agreement": {"margin": 0.03, "all methods but RPBE": {"on_each_member's_sign": {"agree": 4, "disagree": 0}, "on_each_pair's_order": {"agree": 3, "disagree": 0, "too_close_to_tell": 3}}, "all methods": {"on_each_member's_sign": {"agree": 4, "disagree": 0}, "on_each_pair's_order": {"agree": 3, "disagree": 0, "too_close_to_tell": 3}}, "HSE06-D3(BJ) against r²SCAN+rVV10": {"on_each_member's_sign": {"agree": 4, "disagree": 0}, "on_each_pair's_order": {"agree": 3, "disagree": 0, "too_close_to_tell": 3}, "mean_difference": 0.228, "mean_absolute_difference_as_percent_of_the_mean_size": 10.9, "mean_absolute_difference_in_changes_between_members_as_percent_of_their_mean_size": 18.7}, "rev-vdW-DF2 against r²SCAN+rVV10": {"on_each_member's_sign": {"agree": 4, "disagree": 0}, "on_each_pair's_order": {"agree": 3, "disagree": 0, "too_close_to_tell": 3}, "mean_difference": 0.328, "mean_absolute_difference_as_percent_of_the_mean_size": 15.7, "mean_absolute_difference_in_changes_between_members_as_percent_of_their_mean_size": 24.4}, "ωB97M-V against r²SCAN+rVV10": {"on_each_member's_sign": {"agree": 4, "disagree": 0}, "on_each_pair's_order": {"agree": 3, "disagree": 0, "too_close_to_tell": 3}, "mean_difference": 0.0425, "mean_absolute_difference_as_percent_of_the_mean_size": 2.0, "mean_absolute_difference_in_changes_between_members_as_percent_of_their_mean_size": 4.3}, "RPBE against r²SCAN+rVV10": {"on_each_member's_sign": {"agree": 4, "disagree": 0}, "on_each_pair's_order": {"agree": 3, "disagree": 0, "too_close_to_tell": 3}, "mean_difference": 1.44, "mean_absolute_difference_as_percent_of_the_mean_size": 68.6, "mean_absolute_difference_in_changes_between_members_as_percent_of_their_mean_size": 38.3}}}, {"quantity": "the reaction energy, in eV", "methods_and_checks": ["A model of a step in thermal atomic layer etching. Materials and reagents are varied systematically, so this pair needn't be a known or workable etch. A star marks what is bound to the surface. Each gas is the one written molecule, though some would condense or form dimers, as those of Al and Ga do strongly. Plane-wave PAW DFT on slabs in the DFT code, with no zero-point terms. A learned potential proposed the structures, r²SCAN+rVV10 converged them, and any other method is a single point on those. This sort missed our check against the temperatures at which chlorosilanes begin to exchange Cl for F on fluoride powders, which tests only an order. Over 14 cases, the path's highest point over the free reagent in r²SCAN+rVV10 put 16 of 22 like pairs (73%) in the measured order, where the mark was 75% and chance gives 50%. No other reagent or sort of surface was tested. Si(CH₃)₄, which doesn't react, lay above SiCl₄ on 5 of the 5 fluorides that have both values, where the mark was 5 of 6. No single step's measured barrier was found. RPBE has no dispersion term, so can put a state that dispersion binds, as it does a large adsorbed molecule, far too high. The methods' agreement is therefore also counted without it. A search with twice the effort and another seed led DFT to a highest saddle or a product over 0.1 eV lower in 8 of 28 repeated cases (by up to 1.19 eV), and to another sort of outcome in 3. On bare oxides alone, it found a lower one in 4 of 7. "], "members": [{"member": "GaF₃(01-12) at its fivefold site", "note": "F* + Hacac → acac* + HF. acac is acetylacetonate. The surface after is in the lowest form that was found with the ligand on that atom, and not the path's own.", "r²SCAN+rVV10": -1.24, "rev-vdW-DF2": -1.01, "RPBE": -0.17, "HSE06-D3(BJ)": -1.16, "ωB97M-V": -1.33}, {"member": "GaF₃(01-12) at its sixfold site", "note": "F* + Hacac → acac* + HF. acac is acetylacetonate.", "r²SCAN+rVV10": -1.23, "HSE06-D3(BJ)": -1.16, "rev-vdW-DF2": -1.01, "RPBE": -0.17, "ωB97M-V": -1.33}, {"member": "GaF₃(01-12) with one added GaF₃ unit", "note": "F* + Hacac → acac* + HF. acac is acetylacetonate. The surface after is in the lowest form that was found with the ligand on that atom, and not the path's own. r²SCAN+rVV10 chose that product, and in RPBE the path's own is lower. Its own record lists a doubt.", "r²SCAN+rVV10": -0.9, "rev-vdW-DF2": -0.68, "RPBE": 0.47, "HSE06-D3(BJ)": -0.75, "ωB97M-V": -0.98}, {"member": "amorphous GaF₃", "note": "F* + Hacac → acac* + HF. acac is acetylacetonate. The surface after is in the lowest form that was found with the ligand on that atom, and not the path's own. Its own record lists a doubt.", "r²SCAN+rVV10": -0.98, "rev-vdW-DF2": -0.84, "RPBE": -0.29, "HSE06-D3(BJ)": -0.95, "ωB97M-V": -1.04}], "agreement": {"margin": 0.03, "all methods but RPBE": {"on_each_member's_sign": {"agree": 4, "disagree": 0}, "on_each_pair's_order": {"agree": 5, "disagree": 0, "too_close_to_tell": 1}}, "all methods": {"on_each_member's_sign": {"agree": 3, "disagree": 1}, "on_each_pair's_order": {"agree": 3, "disagree": 2, "too_close_to_tell": 1}}, "rev-vdW-DF2 against r²SCAN+rVV10": {"on_each_member's_sign": {"agree": 4, "disagree": 0}, "on_each_pair's_order": {"agree": 5, "disagree": 0, "too_close_to_tell": 1}, "mean_difference": 0.202, "mean_absolute_difference_as_percent_of_the_mean_size": 18.6, "mean_absolute_difference_in_changes_between_members_as_percent_of_their_mean_size": 21.3}, "HSE06-D3(BJ) against r²SCAN+rVV10": {"on_each_member's_sign": {"agree": 4, "disagree": 0}, "on_each_pair's_order": {"agree": 5, "disagree": 0, "too_close_to_tell": 1}, "mean_difference": 0.0825, "mean_absolute_difference_as_percent_of_the_mean_size": 7.6, "mean_absolute_difference_in_changes_between_members_as_percent_of_their_mean_size": 29.1}, "ωB97M-V against r²SCAN+rVV10": {"on_each_member's_sign": {"agree": 4, "disagree": 0}, "on_each_pair's_order": {"agree": 5, "disagree": 0, "too_close_to_tell": 1}, "mean_difference": -0.0825, "mean_absolute_difference_as_percent_of_the_mean_size": 7.6, "mean_absolute_difference_in_changes_between_members_as_percent_of_their_mean_size": 10.2}, "RPBE against r²SCAN+rVV10": {"on_each_member's_sign": {"agree": 3, "disagree": 1}, "on_each_pair's_order": {"agree": 3, "disagree": 2, "too_close_to_tell": 1}, "mean_difference": 1.05, "mean_absolute_difference_as_percent_of_the_mean_size": 96.3, "mean_absolute_difference_in_changes_between_members_as_percent_of_their_mean_size": 161.4}}}]}